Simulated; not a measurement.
{"formula": "CuAuAl2Te4", "space_group": "I-4", "property": "Pockels effect", "method": {"name": "r²SCAN perturbation theory for χ⁽²⁾, the Raman tensors and the Born charges, and r²SCAN+rVV10 finite displacements for the vibrations at Γ, in a clamped cell at 0 K and at low optical frequency", "program": "The DFT code, with our own scripts for combining those by Veithen, Gonze and Ghosez's formula", "known_error": "In our tests on three crystals whose gaps in r²SCAN are under 1.5 eV, CdSe's r was 0.9 times the measured one, GaAs's 1.4 times, and CuCl's had the wrong sign."}, "notes": ["r is in Voigt's notation, with x, y and z along a, b and c. Symmetry gives the entries that aren't listed, and all change sign in the inverted crystal.", "Each largest value is over all polarisations of the light and directions of the field. The field's sense, which isn't given, is the one that makes r positive, and its parts' signs follow that.", "A field E changes the refractive index n by −n³rE/2.", "Copper's filled 3d levels lie too high in r²SCAN, which often makes the gap far too narrow, so the electrons' response may be several times too large.", "The values leave out spin–orbit coupling.", "The remaining notes are on the crystal's structure and ground state.", "r²SCAN+rVV10 puts Cu's and Ag's filled d levels too high, so such a compound's gap is typically 0.6 to 1.1 eV too narrow, and can close.", "With spin–orbit coupling a gap in r²SCAN+rVV10 is usually too narrow, so it needn't be nearer the real one than the gap without."], "values": {"largest_r_pm_per_V": 4.05, "largest_n3r_pm_per_V": 116, "largest_n3r_over_the_permittivity_along_the_field_pm_per_V": 10.2, "of_the_largest_r": {"light_polarised": "at θ = 52° from z and φ = 44° from x", "field": "at θ = 60° from z and φ = 45° from x", "electrons_part_pm_per_V": 3.24, "ions_part_pm_per_V": 0.81, "clamped_permittivity_along_the_field": 11.3, "vibrations_that_give_most": [{"frequency_cm-1": 34, "part_pm_per_V": 0.27, "kinetic_energy": "48% on Au, 38% on Te and 11% on Cu"}, {"frequency_cm-1": 120, "part_pm_per_V": 0.19, "kinetic_energy": "61% on Te, 24% on Au and 12% on Cu"}, {"frequency_cm-1": 162, "part_pm_per_V": 0.15, "kinetic_energy": "55% on Cu and 43% on Te"}]}, "r_pm_per_V": {"r41": 3.62, "r63": 3.25, "r13": 0.06, "r51": 0.02}, "electrons_parts_pm_per_V": {"r41": 2.83, "r63": 2.77, "r13": 0.16, "r51": 0.16}, "ions_parts_pm_per_V": {"r41": 0.79, "r63": 0.48, "r13": -0.1, "r51": -0.14}, "refractive_indices_for_light_polarised": {"across c": 3.069, "along c": 3.039}}, "structure": {"cell": {"a": 6.12, "c": 12.072}, "sites": [["Cu", "2a", 0, 0, 0], ["Au", "2c", 0, 0.5, 0.25], ["Al", "2b", 0, 0, 0.5], ["Al", "2d", 0, 0.5, 0.75], ["Te", "8g", 0.2388, 0.2521, 0.88]], "relaxed_in": "r²SCAN+rVV10", "starting_structure": "a calculated one from the Open Quantum Materials Database"}, "ground_state": {"method": "r²SCAN+rVV10", "program": "dft", "energy_above_hull_meV_per_atom": 24, "magnetic_order": "none"}, "notes_on_the_results": {"notes": ["The electrons' response keeps r²SCAN's own gap, which is about 1.3 eV on its k-mesh, though a mesh can miss the band edges. The cell is clamped, as above its acoustic resonances, so the part that a piezoelectric strain adds is left out.", "The product n³r is largest for about the same light and field as r.", "The ratio of n³r to the clamped permittivity along the field is largest for about the same light and field as r."]}, "run_times": {"this_property": ["r²SCAN DFPT Raman tensors and χ⁽²⁾ with their ground state (8 atoms, 4×4×4 k-mesh, 8×8×8 k-mesh for the density and further k-points of its own for the field's response): 10 min on 16 vCPUs (Intel Xeon).", "r²SCAN+rVV10 finite-difference Γ-point phonons with their ground state (8 atoms, 5×5×5 k-mesh): 55 s on 16 vCPUs (AMD EPYC).", "r²SCAN DFPT permittivity and Born charges with their ground state (8 atoms, 5×5×5 k-mesh, 7×7×7 k-mesh for the density and further k-points of its own for the field's response): 60 s on 16 vCPUs (AMD EPYC).", "Together these used 3.3 vCPU-hours."]}}